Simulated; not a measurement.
{"formula": "Na2Li5Sn4", "space_group": "R-3m", "property": "Bader charges", "method": {"name": "r²SCAN, with Bader's analysis of the density", "program": "our DFT code", "known_error": "In our tests on over 100 crystals, our DFT code's and VASP's mean charges of an element differed by 0.01 e in the median, and by about 0.3 e at most, in perchlorates, where our DFT code's match a calculation with all the electrons."}, "notes": ["Sites are numbered by element in the order of the structure's list, and are given only where an element's atoms differ by 0.05 e or more.", "A Bader charge is not an oxidation state: in a salt it's usually smaller, and in an alloy it also counts how the atoms share the space.", "Our own script averages the atoms' charges, and gives any maximum of the density on a bond between two like atoms of a non-metal or metalloid to those atoms.", "Electrons between the atoms, as in an electride, count as an atom's unless the density has a maximum there.", "The values leave out spin–orbit coupling."], "structure": {"cell": {"a": 4.922, "c": 73.058}, "sites": [["Na", "6c", 0, 0, 0.0462], ["Na", "6c", 0, 0, 0.244], ["Li", "6c", 0, 0, 0.2018], ["Li", "6c", 0, 0, 0.2852], ["Li", "6c", 0, 0, 0.323], ["Li", "6c", 0, 0, 0.4399], ["Li", "6c", 0, 0, 0.477], ["Sn", "6c", 0, 0, 0.1198], ["Sn", "6c", 0, 0, 0.1593], ["Sn", "6c", 0, 0, 0.3616], ["Sn", "6c", 0, 0, 0.3996]], "relaxed_in": "r²SCAN", "starting_structure": "a calculated one from the Materials Project"}, "values": {"mean_charges_e": {"Na": 0.78, "Li": 0.86, "Sn": -1.46}, "charges_of_unlike_sites_e": {"Sn1": -1.97, "Sn2": -0.72, "Sn3": -1.68, "Sn4": -1.48}, "mean_basin_volumes_Å3": {"Na": 10.3, "Li": 4.4, "Sn": 53.2}}, "ground_state": {"method": "r²SCAN", "program": "our DFT code", "energy_above_hull_meV_per_atom": 88, "magnetic_order": "none"}, "run_times": {"this_property": ["Our DFT code, r²SCAN single point with Bader charges (22 atoms, 200 k-points): 13 s on 16 vCPUs (AMD EPYC)."]}}